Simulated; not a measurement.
{"formula": "Ca2BiNbO6", "space_group": "Cmc2_1", "property": "lattice thermal conductivity", "of": {"temperature_K": 300}, "method": {"name": "the phonons' Boltzmann equation with three-phonon, four-phonon and isotope scattering, and wave-like tunnelling between branches, on forces from r²SCAN", "program": "The DFT code, phono3py 4.13 and FourPhonon 1.3, with our own scripts for the force constants", "known_error": "In our test of r²SCAN near 300 K on 7 crystals with such strongly damped phonons, it was typically a factor of 1.4 from the measured value, and mostly too low."}, "notes": ["The crystal is taken as perfectly ordered, and any mixing of its elements on one kind of site, as in a solid solution, would usually lower the conductivity, and greatly if their masses differ widely.", "The conductivity is a mean over directions, for the perfect lattice as it is at 0 K, whether or not that survives to this temperature.", "The force constants were fitted to the forces in 70 randomly displaced supercells, with Born charges found by perturbation theory with r²SCAN.", "The strongest bonds set the cubic forces' share, which says little of a loosely held atom.", "The carriers' medians are weighted by the heat that each mode carries, and that of the free path needn't be the product of the other two. These medians follow whichever modes still carry the heat, so more scattering can raise them.", "Branches are counted from the lowest at each wavevector.", "The phonons' mesh has 270 wavevectors, and a listed mode's share of the heat is that of all its equivalent wavevectors together. The modes nearest Γ also stand for the longer waves that the mesh misses, so their shares, and those of the lowest frequencies, depend on the mesh. The four-phonon rates are sampled at random, so the lifetime and share of a mode that is scattered mostly that way can be far off.", "Tunnelling between branches is in the conductivity, and is left out of the shares of the heat and of the medians.", "An element's sites are numbered in the order in which the structure lists them.", "Wavevectors q are in the reciprocal axes of the conventional cell. After ≡ comes the shortest equivalent one.", "The vibrations are calculated without spin–orbit coupling, which can shift them with such heavy atoms.", "The remaining notes are on the crystal's structure and ground state.", "With spin–orbit coupling a gap in r²SCAN is usually too narrow, so it needn't be nearer the real one than the gap without."], "caution": "Some of these results are doubtful; see the notes after them.", "values": {"conductivity_W_per_m_K": 1.2, "conductivity_by_axis_W_per_m_K": {"a": 1.2, "b": 0.86, "c": 1.6}, "isotopically_pure_conductivity_W_per_m_K": 1.2, "conductivity_in_100_nm_grains_W_per_m_K": 1.1, "conductivity_by_axis_within_one_100_nm_grain_W_per_m_K": {"a": 1.1, "b": 0.82, "c": 1.4}, "frequency_below_which_heat_is_carried_in_100_nm_grains_cm-1": {"50%": 47, "90%": 386}, "percent_of_heat_by_the_lowest_three_branches_in_100_nm_grains": 58, "lattice_thermal_diffusivity_mm2_per_s": 0.57, "isochoric_heat_capacity_MJ_per_m3_K": 2.16, "heat_carriers": {"median_free_path_nm": 6.8, "median_speed_km_per_s": 2.2, "median_lifetime_ps": 2.8, "percent_of_heat_capacity_that_carries_half_the_heat": 0.81}, "frequency_below_which_heat_is_carried_cm-1": {"50%": 43, "90%": 353}, "percent_of_heat_by_frequency_cm-1": {"0 to 50": 60, "50 to 100": 13, "100 to 150": 5, "150 to 200": 3, "200 to 250": 3, "250 to 300": 3, "300 to 350": 4, "350 to 400": 2, "400 to 450": 2, "450 to 500": 2, "over 500": 4}, "percent_of_heat_by_branch": {"1": 12, "2": 36, "3": 16, "4": 2, "5": 3, "6": 2, "7 to 60": 29}, "modes_that_carry_the_most_heat": [{"branch": 3, "at": "q = (0, 0, 1/9)", "equivalent_wavevectors": 2, "frequency_cm-1": 37, "speed_km_per_s": 5.2, "lifetime_ps": 12, "percent_of_heat": 5.8}, {"branch": 2, "at": "q = (1/5, 0, 1/9)", "equivalent_wavevectors": 4, "frequency_cm-1": 31, "speed_km_per_s": 3.0, "lifetime_ps": 16, "percent_of_heat": 5.4}, {"branch": 2, "at": "q = (0, 0, 1/9)", "equivalent_wavevectors": 2, "frequency_cm-1": 14, "speed_km_per_s": 2.2, "lifetime_ps": 55, "percent_of_heat": 4.9}, {"branch": 2, "at": "q = (1/5, 0, 0)", "equivalent_wavevectors": 2, "frequency_cm-1": 18, "speed_km_per_s": 2.4, "lifetime_ps": 30, "percent_of_heat": 3.9}, {"branch": 3, "at": "q = (1/5, 0, 0)", "equivalent_wavevectors": 2, "frequency_cm-1": 38, "speed_km_per_s": 4.8, "lifetime_ps": 6.8, "percent_of_heat": 3.8}, {"branch": 2, "at": "q = (1/5, 1/3, 1/9)", "equivalent_wavevectors": 8, "frequency_cm-1": 35, "speed_km_per_s": 2.7, "lifetime_ps": 6.0, "percent_of_heat": 3.2}, {"branch": 2, "at": "q = (0, 1/3, 0)", "equivalent_wavevectors": 2, "frequency_cm-1": 20, "speed_km_per_s": 2.2, "lifetime_ps": 16, "percent_of_heat": 2.3}, {"branch": 2, "at": "q = (2/5, 0, 1/9)", "equivalent_wavevectors": 4, "frequency_cm-1": 44, "speed_km_per_s": 2.7, "lifetime_ps": 8.8, "percent_of_heat": 2.1}], "heat_capacity_weighted_anharmonic_linewidth_percent_of_frequency": 6.8, "cubic_forces_at_classical_thermal_displacements_percent_of_harmonic": 15, "four_phonon_percent_of_heat_carrying_phonons_scattering": 22, "tunnelling_percent_of_conductivity": 37}, "structure": {"cell": {"a": 8.998, "b": 12.129, "c": 5.645}, "sites": [["Ca", "8b", 0.197, 0.1044, 0], ["Bi", "4a", 0, 0.4127, 0.0168], ["Nb", "4a", 0, 0.186, 0.4606], ["O", "4a", 0, 0.0499, 0.3107], ["O", "4a", 0, 0.1849, 0.7907], ["O", "8b", 0.1518, 0.4943, 0.7553], ["O", "8b", 0.1643, 0.2528, 0.3299]], "relaxed_in": "r²SCAN", "starting_structure": "a calculated one from the Open Quantum Materials Database"}, "ground_state": {"method": "r²SCAN", "program": "dft", "energy_above_hull_meV_per_atom": 40, "magnetic_order": "none"}, "notes_on_the_results": {"notes": ["The conductivity would be 23% higher without four-phonon scattering, and 1% lower in the relaxation-time approximation.", "Our own correction for the longest sound waves, which phono3py's mesh samples poorly, gives 9% of the conductivity.", "The grains' walls are taken to scatter every phonon. The conductivity in grains includes 0.46 W/(m K) of tunnelling, which was calculated again with the walls' scattering added to the modes' widths. The values by axis within one grain include tunnelling.", "Tunnelling isn't calculated again for the mean values without four-phonon scattering and with one isotope of each element, but is held at 0.46 W/(m K).", "By the fitted force constants, the lowest optical mode at Γ is 69 cm⁻¹, with 66% of its kinetic energy on Bi and 19% on Ca; and the lowest mode of the waves that double the cell, at the zone-boundary point q = (1, 0, 0) ≡ (0, 1, 0), is 14 cm⁻¹, with 40% of its kinetic energy on Ca, 30% on O (17% on O1) and 22% on Nb. Under 40 cm⁻¹ the fit can be off by tens of cm⁻¹, and can hide a weak instability. A mode can be low because its atoms are heavy, so these shares needn't show which atom is held most loosely.", "At 300 K its phonons are strongly damped. Heat then also shifts their frequencies, which is left out, and can change the value by a third or more.", "In its harmonic spectrum, by frozen waves, a mode at Γ or on the zone's boundary is too soft, beside the calculation's noise, to be sure of its frequency or that it's real.", "The remaining notes are on the crystal's structure and ground state.", "Without spin–orbit coupling, a wide gap in r²SCAN of an oxide of Bi is typically within about 10% of the measured edge of absorption."]}, "run_times": {"this_property": ["Drawing of randomly displaced supercells: 2 s on 4 vCPUs (AMD EPYC).", "r²SCAN single point, 66 runs: from 9 s (100 atoms, 2 k-points) to 35 s (100 atoms, 6 k-points) on 16 vCPUs (AMD EPYC), summing to 18 min.", "r²SCAN single point, 8 runs: from 17 s (60 atoms, 3 k-points) to 24 s (60 atoms, 4 k-points) on 4 vCPUs (AMD EPYC), summing to 2.7 min.", "r²SCAN DFPT permittivity and Born charges with their ground state (20 atoms, 36 k-points, further k-points of its own for the field's response): 18 s on 16 vCPUs (AMD EPYC).", "phono3py and FourPhonon, phonon Boltzmann transport with three-phonon scattering and randomly sampled four-phonon processes, after a fit of force constants to given forces (20 atoms, 270 three-phonon q-points): 8.5 min on 16 vCPUs (AMD EPYC).", "Together these used 7.2 vCPU-hours."]}}